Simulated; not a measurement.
{"formula": "Te", "space_group": "P3_121", "property": "relaxed structure and ground state", "method": {"name": "r²SCAN", "program": "dft", "spin_orbit_shift_from": {"band gap": "r²SCAN+SOC"}, "in_general": "The crystal is relaxed with density functional theory in a plane-wave PAW code, using r²SCAN, a meta-GGA functional, with spin. DFT starts from a learned potential's guess (PET-MAD or PET-OMat) where that lies near the starting structure, and from the starting structure too where the guess goes far. A few collinear magnetic orders are tried wherever a moment survives, and the relaxation keeps the starting symmetry unless such an order lowers it. All this is at 0 K, for perfectly ordered crystals, without zero-point energy, spin–orbit coupling, a Hubbard U or long-range dispersion forces."}, "values": {"volume_Å3_per_atom": 36.42, "density_g_per_cm3": 5.82, "formation_energy_eV_per_atom": 0.0, "cohesive_energy_eV_per_atom": 2.27, "band_gap_eV": 0.54, "least_direct_gap_eV": 0.59, "formation_energy_with_spin_orbit_eV_per_atom": 0.0, "band_gap_with_spin_orbit_eV": 0.35, "magnetic_order": "none"}, "structure": {"cell": {"a": 4.622, "c": 5.906}, "sites": [["Te", "3a", 0.2534, 0, "1/3"]], "relaxed_in": "r²SCAN", "starting_structure": "a measured one from the Crystallography Open Database", "before_relaxation": {"space_group": "P3_121", "cell": {"a": 4.457, "c": 5.929}, "sites": [["Te", "3a", 0.2633, 0, "1/3"]]}}, "measured": ["Measured at an unlisted temperature: a = 4.457 Å and c = 5.929 Å (Cherin and Unger, Acta Crystallographica 23, 670, 1967; COD 2310839). The relaxed volume is 7.1% larger. In the measured cell, the relaxed fractional coordinates put every atom within 0.05 Å of its measured place."], "notes_on_the_results": {"notes": ["Relaxed Te: space group P3_121, 3 atoms in the primitive cell, 36.42 Å³ per atom, 5.82 g/cm³", "Neighbours: Te has 2 Te at 2.83 Å (103° apart).", "The strongest bonds, judged by their lengths, form chains, and the shortest contact between those is Te–Te at 3.62 Å.", "Formation energy: 0.000 eV per atom, from trigonal Te (space group P3_121).", "Magnetism: no moments survive from a start with parallel spins.", "Band gap (r²SCAN): 0.54 eV, indirect, from a point near k = (0.36, 0.27, 0.5) to H. At their nearest, the two edges' k-points lie 0.09 Å⁻¹ apart. The least direct gap is 0.59 eV, at H. Here k is in the reciprocal axes of the conventional cell.", "Band gap in r²SCAN, with spin–orbit coupling: 0.35 eV, against 0.54 eV without it. With it the least direct gap is 0.36 eV. The gaps alone don't show whether the coupling has inverted the bands.", "In r²SCAN the coupling hardly changes the formation energy."]}, "run_times": {"this_calculation": ["r²SCAN single point, 2 runs (3 atoms): 6 s (135 k-points) and 7 s (100 k-points, spin-polarised) on 4 vCPUs (Intel Xeon).", "r²SCAN relaxation, 2 runs (3 atoms): 11 s (240 k-points, 6 steps) and 12 s (448 k-points, 4 steps) on 4 vCPUs (Intel Xeon).", "r²SCAN single point with band energies, 4 runs (3 atoms, 288 k-points): from 7 s (bands at 11 k-points) to 17 s (bands at 133 k-points) on 4 vCPUs (Intel Xeon), summing to 45 s.", "r²SCAN+SOC single point with band energies, 2 runs (3 atoms, 135 k-points): 14 s (bands at 10 k-points) and 43 s (with a search for the band edges over many further k-points) on 4 vCPUs (Intel Xeon).", "Together these used 9.2 vCPU-minutes."]}}